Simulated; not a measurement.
{"formula": "CsPuTe2", "space_group": "R-3m", "property": "refractive index and optical absorption", "method": {"name": "r²SCAN+rVV10 by independent particles, moved to HSE06's gap, without excitons, local fields, phonons or spin–orbit coupling", "program": "dft", "known_error": "We have no test on magnets, and in our tests on 54 other crystals with direct gaps over 1.2 eV, it missed the refractive index measured below the gap by 3% on average."}, "notes": ["Spin–orbit coupling, which is left out, splits a partly filled f shell, and may change the gap and this spectrum markedly.", "The onsets share the error of HSE06's gap. We have no test on such magnets, and in our tests on four magnetic dioxides of actinides HSE06 missed the measured gap by 0.3 eV on average.", "Coordinates of k are in the reciprocal axes of the conventional cell.", "The remaining notes are on the crystal's structure and ground state.", "A partly filled 5f shell has several states in r²SCAN, and a calculation can end in one that is up to 0.1 eV per atom above the lowest, with another gap and another ranking of the magnetic orders.", "r²SCAN+rVV10 can choose the wrong magnetic order, or give one to a crystal that really has none."], "caution": "Some of these results are doubtful; see the notes after them.", "values": {"refractive_index_at_long_wavelengths": 2.39, "electronic_permittivity": 5.71, "refractive_index_at_589_nm": 2.79, "refractive_index_at_589_nm_by_polarisation": {"across c": 2.96, "along c": 2.4}, "birefringence_at_long_wavelengths": 0.223, "birefringence_at_589_nm": 0.573, "abbe_number": null, "onset_of_direct_absorption_at_1_per_μm_eV": 2.1, "onset_above_band_gap_eV": 0.76, "onset_of_direct_absorption_at_10_per_μm_eV": 2.42, "direct_absorption_at_589_nm_per_μm": 1.0, "efficiency_of_an_ideal_solar_cell_0.5_μm_thick_by_direct_absorption_percent": 12.0}, "structure": {"cell": {"a": 4.636, "c": 26.362}, "sites": [["Cs", "3a", 0, 0, 0], ["Pu", "3b", 0, 0, 0.5], ["Te", "6c", 0, 0, 0.2309]], "relaxed_in": "r²SCAN+rVV10", "starting_structure": "a calculated one from the Alexandria database"}, "ground_state": {"method": "r²SCAN+rVV10", "program": "dft", "energy_above_hull_meV_per_atom": 0, "magnetic_order": "ferromagnetic", "kind_of_order_is_decided_in_this_method": false}, "notes_on_the_results": {"notes": ["Every transition is moved up by 1.30 eV, which makes the least direct gap 1.95 eV, as in HSE06. The band gap in HSE06 is 1.34 eV, and without phonons nothing is absorbed between the two.", "The transition across r²SCAN+rVV10's least direct gap, at the zone-boundary point k = (0, 0, 1.5), is forbidden or nearly so: its Kane energy 2|p|²/m is under 0.01 eV. The first transition at that point whose mean Kane energy is 1 eV or more lies 1.29 eV higher.", "Some polarisation reaches 1 per μm at 2.08 eV, and at 2.32 eV all of them do, a spread of 0.24 eV. By axis, it is first reached at 2.09 eV across c and 2.32 eV along c.", "Up to 9 eV, the mean ε₂, smoothed by 0.1 eV, has peaks of 1.9 at 2.4 eV, 4.9 at 3.4 eV, 6.6 at 5.3 eV and 7.2 at 7.5 eV.", "Light of 589 nm lies above the direct gap, so the index there is the real part of a complex one, which we haven't tested and which can change fast with the wavelength. The mean index doesn't rise from 656 nm to 486, where it is 2.61 and 2.53, so it has no Abbe number.", "Sunlight (AM1.5G) offers 34.9 mA/cm² above the band gap of 1.34 eV, of which a film 500 nm thick on a mirror, with no reflection at its front, absorbs 12.8 by direct transitions. With only the radiative loss of a perfect absorber with that gap, a film's efficiency would be 12.0%. With so indirect a gap a real film also absorbs with a phonon's help, as silicon does, and could be far more efficient. That is as uncertain as the absorption near the edge.", "The shift exceeds the gap that it corrects, so the strength of the absorption near the edge is uncertain. Where that absorption is strong, the index is uncertain too, even at long wavelengths. In a magnet one shift for all transitions is crude, and those within an ion's own shell, which colour many such crystals, are missing. Its magnetic order, with its orbitals, has less symmetry than the given structure, and so adds to any difference between polarisations. Domains, or warmth, would average that part out. With Pu, spin–orbit coupling could lower the edge by anything from almost nothing to about 1.2 eV, and no value from this spectrum is corrected for that. If p, d or f levels of Pu and Te form a band edge, spin–orbit coupling mixes them, which can brighten a weak or forbidden transition, though not one that parity forbids, and can shrink the spread between polarisations. r²SCAN+rVV10 misplaces the f levels of Pu, so the transitions from or to them are unreliable.", "The order of its spins splits polarisations that the given structure makes alike, so the spread of the onsets is unsure, and the birefringence may owe something to that order.", "The remaining notes are on the crystal's structure and ground state.", "The ground state's moments on plutonium are the spins alone, without the orbital moments that spin–orbit coupling brings. The real moments on plutonium, and their order, may be quite different, or they may vanish.", "The magnetic order is undecided, since the lowest states are too close to rank with confidence.", "A distortion to a lower symmetry strains the crystal by up to 1.2%, which is averaged out in the structure that is given.", "In r²SCAN+rVV10, a gap as narrow as this crystal's is often half the real one, or less."]}, "run_times": {"this_property": ["HSE06 single point with band energies, 2 runs (4 atoms, 42 k-points, bands at 5 k-points, spin-polarised): 1.7 to 6.4 min each on 16 vCPUs (AMD EPYC).", "PBEsol+U single point, 2 runs (4 atoms, 18 k-points, spin-polarised): 4 to 10 s each on 4 vCPUs (Intel Xeon).", "PBEsol+U search for the lowest filling of the orbitals (4 atoms, 18 k-points, spin-polarised, light settings): 37 s on 4 vCPUs (Intel Xeon).", "r²SCAN+rVV10 single point with independent-particle optics, 2 runs (4 atoms, 256 k-points, spin-polarised): 87 s (1 k-point for the optics, 20 empty bands) and 9.4 min (40 empty bands, k·p interpolation between the k-points) on 4 vCPUs (AMD EPYC).", "Together these used 2.9 vCPU-hours."]}}